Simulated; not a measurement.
{"formula": "V3FeRu2", "space_group": "Cmmm", "property": "orbital make-up of the electronic states", "method": {"name": "r²SCAN, with Löwdin's projections of the states", "program": "our DFT code", "known_error": "In our tests on 61 crystals, our DFT code and VASP agreed within 0.05 eV on a centre and 1 point on a share nine times in ten, but another choice of orbitals often changes a share by 10 to 60% of itself, and typically moves a centre by 0.1 eV, or by 0.3 for an early metal's d and 0.7 for a metal's p."}, "notes": ["Our DFT code projects the states on free atoms' orbitals, made orthogonal by Löwdin's method, and our own script averages over energy, so counts and shares are approximate.", "A shell's centre is the mean energy of the middle 80% of its filled states, over all its element's atoms, and its marks are the means around their 10% and 90% points. Its count includes its share of the bonds, so a formally empty shell has one too.", "Energies are from the Fermi level, and states are counted down to −12 eV, or −17 for V 3d. A shell may have gaps between its marks, so its centre is a mean and needn't be a level. Weight in a distant band can pull a mark far out, and the centre too.", "Densities of states are of both spins, and are converged to about 5%, except beside narrow peaks and in dips. Those at the Fermi level are averaged over about 0.1 eV, so beside a steep edge they take in its tail.", "The rest of the states lies in shells that aren't named, such as most elements' outer s, or in no orbital, as between the atoms. Most metals' empty p shells aren't projected on, so their neighbours' counts and shares take in part of that weight.", "The remaining notes are on the crystal's structure and ground state.", "r²SCAN puts the magnetic metals Cr, Fe and Co too low in energy beside many of their compounds, so one that has been made can seem unstable, most of all where that element is among its competing phases.", "r²SCAN can give a metal moments that are too large, or that the real one lacks, and can choose the wrong order."], "caution": "The crystal's structure or ground state is in some doubt; see the notes after the results.", "structure": {"cell": {"a": 4.182, "b": 12.6, "c": 5.921}, "sites": [["V", "4k", 0, 0, 0.246], ["V", "8n", 0, 0.3302, 0.2407], ["Fe", "4i", 0, 0.1632, 0], ["Ru", "2b", 0.5, 0, 0], ["Ru", "2c", 0.5, 0, 0.5], ["Ru", "4j", 0, 0.1663, 0.5]], "relaxed_in": "r²SCAN", "starting_structure": "a calculated one from the Alexandria database"}, "values": {"filled_shells": {"V 3d": {"electrons_per_atom": 3.8, "centre_eV": -2.53, "lower_mark_eV": -4.8, "upper_mark_eV": -0.5}, "Fe 3d": {"electrons_per_atom": 6.7, "centre_eV": -2.59, "lower_mark_eV": -4.4, "upper_mark_eV": -0.9}, "Ru 4d": {"electrons_per_atom": 7.3, "centre_eV": -3.6, "lower_mark_eV": -5.2, "upper_mark_eV": -1.8}}, "states_at_the_fermi_level_per_eV_per_atom": 0.77, "mean_states_per_eV_per_atom_in_ranges_from_the_fermi_level": {"−1.5 to 0 eV": 0.77, "−0.3 to 0 eV": 0.61, "0 to 0.3 eV": 1.08, "0 to 1.5 eV": 1.61}, "shares_at_the_fermi_level_percent": {"V 3d": 69, "Ru 4d": 16, "Fe 3d": 7, "the rest": 8}, "states_at_the_fermi_level_per_eV_per_atom_of_its_element": {"V 3d": 1.06, "Fe 3d": 0.32, "Ru 4d": 0.38}}, "ground_state": {"method": "r²SCAN", "program": "our DFT code", "energy_above_hull_meV_per_atom": 68, "magnetic_order": "antiferromagnetic", "kind_of_order_is_decided_in_this_method": false}, "notes_on_the_results": {"notes": ["Within 1.5 eV of the Fermi level the density of states, per eV and atom and averaged over about 0.1 eV, is highest (2.11) at +0.80 eV. Within 1.5 eV of the Fermi level it is lowest (0.58) at −0.25 eV.", "The remaining notes are on the crystal's structure and ground state.", "The magnetic order is undecided, since the lowest states are too close to rank with confidence."]}, "run_times": {"this_property": ["Our DFT code, r²SCAN single point with density of states (12 atoms, 486 k-points, 3,179-point k-mesh for the density of states, spin-polarised): 6.2 min on 16 vCPUs (Intel Xeon)."]}}